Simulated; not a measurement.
{"formula": "C10H12Cl2CuN4O2", "space_group": "P-1", "property": "vacancy", "of": {"defect": "Cu vacancy", "charge": 0}, "method": {"name": "r²SCAN+rVV10 supercell, relaxed in a fixed cell", "program": "dft", "known_error": "In 25 pure metals the vacancy's energy was 0.3 eV from the measured one on average and up to 1.1 eV off, and five vacancies other than O's in compounds with a gap were 0.2 to 1.1 eV too low; no alloy or metallic compound was checked, and of magnetic compounds only two oxides, whose O vacancies were 0.3 and 0.9 eV too high."}, "notes": ["Only the neutral defect was calculated, though in a crystal with a gap a charged one may cost less.", "The remaining notes are on the crystal's structure and ground state.", "r²SCAN binds monovalent Cu in oxides too weakly against divalent Cu and the metal, by about 0.1 eV for each Cu atom in our test against measurement. So it makes Cu₂O unstable against CuO and Cu, though the real one is stable. r²SCAN binds monovalent Cu in halides too weakly against divalent Cu and the metal, by 0.3 to 0.5 eV for each Cu atom in our tests against measurement. So it makes the real CuCl, CuBr and CuI unstable, and halides with less Cu too stable.", "Without a U, the gap in r²SCAN+rVV10 of a compound with moments on an open d shell can be several times too narrow.", "r²SCAN+rVV10 can choose the wrong magnetic order, or give one to a crystal that really has none."], "caution": "The crystal's structure or ground state is in some doubt; see the notes after the results.", "values": {"formation_energy_with_its_atom_put_in_its_element_eV": null, "element_as": null, "change_of_net_moment_muB": null}, "structure": {"cell": {"a": 7.881, "b": 8.044, "c": 11.317, "alpha": 73.57, "beta": 74.69, "gamma": 72.18}, "sites": [["Cu", "2i", 0.171, 0.2886, 0.2651], ["C", "2i", 0.0847, 0.1605, 0.697], ["C", "2i", 0.1353, 0.2335, 0.7762], ["C", "2i", 0.2011, 0.3496, 0.5227], ["C", "2i", 0.2219, 0.3716, 0.7231], ["C", "2i", 0.2592, 0.4301, 0.5938], ["C", "2i", 0.2606, 0.5554, 0.0301], ["C", "2i", 0.3116, 0.5881, 0.2127], ["C", "2i", 0.3173, 0.7093, 0.9626], ["C", "2i", 0.3717, 0.7419, 0.1519], ["C", "2i", 0.3745, 0.8031, 0.0238], ["O", "2i", 0.0198, 0.1445, 0.3908], ["O", "2i", 0.3401, 0.8032, 0.5664], ["N", "2i", 0.1152, 0.219, 0.5729], ["N", "2i", 0.221, 0.4057, 0.3905], ["N", "2i", 0.2584, 0.495, 0.1526], ["N", "2i", 0.2978, 0.5323, 0.3414], ["H", "2i", 0.0395, 0.1538, 0.4724], ["H", "2i", 0.0162, 0.0529, 0.7341], ["H", "2i", 0.1134, 0.8282, 0.6042], ["H", "2i", 0.1064, 0.1837, 0.8771], ["H", "2i", 0.213, 0.4786, -0.0129], ["H", "2i", 0.2612, 0.4336, 0.7818], ["H", "2i", 0.3275, 0.5363, 0.5497], ["H", "2i", 0.3154, 0.7549, 0.8633], ["H", "2i", 0.366, 0.8743, 0.4809], ["H", "2i", 0.3964, 0.8489, 0.6139], ["H", "2i", 0.4084, 0.8129, 0.2061], ["H", "2i", 0.4191, 0.9225, -0.0283], ["Cl", "2i", 0.0938, 0.2157, 0.1105], ["Cl", "2i", 0.4528, 0.0521, 0.3006]], "relaxed_in": "r²SCAN+rVV10", "starting_structure": "a measured one from the Crystallography Open Database"}, "ground_state": {"method": "r²SCAN+rVV10", "program": "dft", "energy_above_hull_meV_per_atom": 263, "magnetic_order": "antiferromagnetic", "kind_of_order_is_decided_in_this_method": false}, "notes_on_the_results": {"notes": ["Its energy isn't settled. Of the 69 atoms over 5.0 Å away, it moves 2 by more than the 0.5 Å that is allowed. The largest such move is Cl's 0.65 Å, so the supercell may be too small for it, or the crystal unstable. With the atom put back, the supercell doesn't return to the crystal's state, but stays 0.26 eV above it. In a supercell of 124 atoms that repeats every 9.4 Å, the calculation gave 4.17 eV for the vacancy, against fcc Cu (space group Fm-3m). That is after 0.03 eV was taken off, by an estimate, for electrons or holes that crowd the bands. Relaxed again without the vacancy, the supercell stays 0.26 eV above the undistorted crystal, so the vacancy is set against the undistorted one, with only 0.05 eV taken off for that. The cell's net moment changed by 1.61 μB. A lone vacancy's energy in this crystal may be very different, so nothing here counts as a value. A learned potential (PET-OMat) gave DFT its first guess.", "The remaining notes are on the crystal's structure and ground state.", "Its volume ends 6% smaller than in the measured structure from which it began. The calculation leaves out thermal and zero-point expansion.", "The magnetic order is undecided, since the lowest states are too close to rank with confidence."]}, "run_times": {"this_property": ["The learned potential PET-OMat, relaxations of a supercell with a vacancy (123 atoms, 1 defect position): 8.1 min on 16 vCPUs (Intel Xeon).", "r²SCAN+rVV10 relaxation in a fixed cell, 4 runs (8 k-points, spin-polarised): from 2.1 min (123 atoms, 17 steps) to 2.4 min (123 atoms, 13 steps) on 16 vCPUs (AMD EPYC), summing to 8.9 min.", "r²SCAN+rVV10 single point, 8 runs (spin-polarised): from 31 s (62 atoms, 16 k-points) to 83 s (123 atoms, 18 k-points) on 16 vCPUs, summing to 6.8 min.", "Together these used 6.4 vCPU-hours.", "Its runs, timed or not, include those on the perfect crystal, but not any shared ones behind its element's energy."]}}